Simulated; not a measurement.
{"material": "amorphous Al₆₈Mg₃₂ oxynitride with 17% N", "nominal_atomic_percent": {"Al": 30.42, "Mg": 14.32, "N": 9.39, "O": 45.86}, "how_its_cells_were_made": "The learned potential PET-MAD-S 1.6 cooled 6 melts of about 98 atoms (starting temperature 3400 to 4000 K) at 76 to 87 K/ps, with its pressure corrected to DFT's, to 45% of their starting temperature, and then to 300 K in a few ps. VASP, in r²SCAN+rVV10 without spin, then relaxed each glass's atoms and volume at 0 K. Springs kept the hot anions from pairing. So fast a quench leaves more disorder than a real glass has, and the composition may really crystallise or unmix.", "cell": "Number 4 of 6. One cell's values scatter about the glass's.", "atoms_in_the_cell": {"Al": 30, "Mg": 14, "N": 10, "O": 44}, "structure": {"method": "A learned potential's quench, last relaxed in r²SCAN+rVV10 by our DFT code.", "cubic_cell_side_angstrom": 10.289, "positions_angstrom": {"Al": [[7.0, 5.2, 3.76], [0.83, 4.06, 0.94], [6.15, 0.2, 8.88], [2.79, 4.51, 2.91], [0.04, 7.32, 1.75], [7.25, 8.29, 0.89], [6.9, 3.36, 0.94], [3.21, 0.79, 9.56], [9.32, 1.48, 1.72], [2.82, 4.26, 8.93], [10.14, 9.08, 10.12], [1.86, 6.8, 3.62], [8.33, 1.58, 4.43], [9.44, 7.24, 7.78], [0.24, 4.63, 8.36], [5.22, 4.36, 6.55], [4.32, 8.3, 8.69], [8.77, 0.06, 7.42], [5.56, 2.85, 3.63], [9.95, 4.34, 3.42], [4.6, 6.72, 4.61], [6.79, 8.13, 6.68], [0.36, 1.48, 9.36], [6.66, 8.22, 3.95], [3.22, 1.82, 2.17], [5.23, 3.25, 8.82], [8.68, 5.7, 0.31], [2.11, 0.75, 4.95], [2.58, 6.81, 0.59], [3.71, 8.82, 5.85]], "Mg": [[5.89, 5.88, 9.07], [1.23, 9.1, 7.4], [10.12, 2.43, 6.26], [8.0, 4.84, 6.25], [3.17, 1.57, 7.23], [9.83, 9.55, 4.41], [2.31, 6.41, 6.58], [5.62, 0.89, 6.05], [2.54, 3.92, 5.46], [5.15, 6.1, 1.52], [8.03, 3.08, 8.55], [1.57, 9.87, 1.77], [9.56, 7.02, 4.95], [6.3, 0.47, 1.68]], "N": [[0.03, 0.49, 0.54], [0.42, 7.92, 3.42], [4.41, 10.15, 8.59], [5.43, 8.31, 5.4], [3.15, 6.22, 2.31], [1.31, 8.13, 0.56], [1.39, 4.97, 4.1], [5.95, 6.58, 3.39], [9.65, 8.99, 8.31], [10.01, 5.51, 1.6]], "O": [[7.0, 6.55, 0.44], [2.98, 7.56, 4.8], [6.73, 9.65, 10.26], [1.78, 2.2, 5.92], [6.35, 4.32, 5.15], [9.27, 1.53, 8.25], [1.16, 9.77, 5.6], [9.38, 3.95, 7.27], [4.15, 7.19, 10.1], [8.99, 8.1, 0.83], [1.81, 4.64, 7.49], [9.64, 6.02, 9.06], [0.62, 3.27, 9.56], [3.04, 8.12, 7.39], [3.87, 3.44, 3.88], [7.63, 1.81, 1.3], [4.33, 4.81, 8.24], [3.48, 2.56, 9.11], [8.15, 4.08, 10.22], [4.98, 1.76, 2.32], [6.56, 1.63, 4.52], [2.4, 3.34, 1.64], [10.12, 3.03, 2.08], [2.02, 5.25, 10.13], [9.24, 3.07, 4.59], [3.06, 0.57, 0.93], [8.11, 8.48, 4.95], [5.49, 4.13, 0.14], [5.82, 7.59, 8.08], [9.03, 0.74, 5.83], [6.7, 9.01, 2.41], [1.74, 0.68, 8.51], [8.66, 5.47, 4.24], [6.62, 3.93, 2.61], [3.71, 0.3, 5.67], [8.01, 6.79, 6.86], [0.45, 7.04, 6.62], [2.16, 0.87, 3.25], [7.0, 9.98, 7.32], [9.07, 0.59, 3.2], [6.62, 4.34, 7.76], [4.77, 2.64, 6.78], [4.01, 5.44, 5.75], [6.42, 1.94, 9.01]]}}, "density": {"method": "The volume that VASP's r²SCAN+rVV10 gave after the learned potential's quench.", "known_error": "It was 4% from the measured density (root mean square) in 45 oxide glasses and dense films.", "g_per_cm3": 3.04}, "thermal_conductivity": {"method": "Calculated by the harmonic theory of Allen and Feldman, in r²SCAN+rVV10 without spin, by our plane-wave PAW DFT code. That relaxed the cell's atoms again at its volume, to 0.003 eV/Å, and found its force constants by perturbation theory, at 500 eV and Γ. They were interpolated to 4×4×4 wavevectors, with the long-ranged forces of the Born charges. A mode's diffusivity sums its couplings to the others by the heat flux, and we gave that sum's delta function a Gaussian's standard deviation of 1.5 meV, which is four spacings of the lower half of the modes. The modes have Bose–Einstein statistics, and the structure is frozen at every temperature. Anharmonicity, the long free paths of sound waves, any electrons' heat and a film's interfaces are left out.", "known_error": "It usually reads low, and it failed its check on films. For about 55 bulk oxide glasses at room temperature, it gave a median 0.8 of the measured value, and 0.65 to 1.1 for eight in ten. About a quarter of those were measured as diffusivities, which we multiplied by our own heat capacities. For 19 oxide and nitride films the median was 0.8 too, but that range was 0.5 to 1.6, and it predicted the changes between one laboratory's films no better than assuming none. In–Zn and In–Ga–Zn oxides read 0.45 to 0.75, and no oxide of Hf or Zr could be checked. Other temperatures are nearly unchecked, and the cold values can be much lower still, as Si₃N₄'s was at 100 K.", "at_300_k_w_per_m_k": 1.56, "along_x_y_and_z_at_300_k_w_per_m_k": [1.58, 1.55, 1.57], "by_temperature_w_per_m_k": {"100 K": 0.633, "150 K": 0.986, "200 K": 1.25, "250 K": 1.43, "300 K": 1.56, "400 K": 1.73, "500 K": 1.83, "600 K": 1.89}}, "dielectric_response": {"method": "Perturbation theory in r²SCAN+rVV10 by our DFT code, on a shifted 2×2×2 mesh, with the ions' part from the harmonic modes at Γ. One soft mode can dominate that part in a cell.", "known_error": "These weren't themselves checked against measurements. In 356 oxide cells both constants were a median 2% above those of a method in VASP, whose static constant erred by about 25% against measured oxides. That one was 1.6 to 1.8 times too high for five of nine films with much La or Zr, and only 0.4 to 0.6 of the four highest measured constants, those of Nb₂O₅, SrTa₂O₆, LaLuO₃ and a bismuth borate.", "electronic_dielectric_constant": 3.08, "static_dielectric_constant": 9.93, "mean_born_charges_e": {"Al": 2.59, "Mg": 2.04, "N": -2.19, "O": -1.92}}, "run_times": ["r²SCAN+rVV10 relaxation, perturbation theory with a field and Allen–Feldman sums in our DFT code (98 atoms): 369 s on 16 vCPUs (AMD EPYC)."]}